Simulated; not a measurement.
{"formula": "Ta2PtGa3", "space_group": "P6_3/mmc", "property": "optical response and colour of a metal", "method": {"name": "r²SCAN", "program": "dft", "known_error": "In our tests on 21 metals, its reflectance near 633 nm missed the measured one by 4 percentage points in the median, but by 19 to 28 in copper, TiN and AuAl₂, and in an earlier test by 38 in VN."}, "notes": ["The spectrum is that of independent particles, without local fields or spin–orbit coupling. The free electrons' damping isn't calculated, but taken as 0.1 eV. The transitions between bands are smeared by 0.1 eV, and their lifetimes, which would smooth peaks and dips, are left out.", "A reflectance is a flat surface's at normal incidence, and the colour is that of its mirror reflection in daylight. They and ε are means over polarisations. The film is free-standing and has that mean ε, and the sunlight is AM1.5G. The sphere is far smaller than the wavelength, and a value for a range is a mean over photon energy.", "The lowest plasmon is taken as the first energy at which ε₁ rises through zero with an ε₂ under 2, or under 5 if that zero is sharp. The strongest peak of energy loss can lie far higher. Over 8 eV ε₁ often grazes zero, so the plasmon can be many eV wide, and another zero could have counted. Its energy hasn't been tested against measurement."], "values": {"unscreened_plasma_energy_of_free_electrons_eV": 3.19, "least_unscreened_plasma_energy_over_polarisations_eV": 2.93, "polarisation_of_plasmon_and_onset": "along c", "lowest_plasmon_eV": 18.35, "interband_onset_eV": null, "reflectance_percent": {"450 nm": 50, "550 nm": 48, "633 nm": 47, "650 nm": 47}, "permittivity_at_633_nm": {"ε1": 6.9, "ε2": 17}, "interband_ε2": {"0.5 eV": 62, "0.75 eV": 45, "1 eV": 33, "1.25 eV": 35, "1.5 eV": 23, "2 eV": 17, "3 eV": 18, "5 eV": 14}, "colour_CIELAB": {"L*": 75, "a*": -1, "b*": -2, "C*": 2}, "sunlight_absorbed_by_an_opaque_piece_percent": 46, "daylight_through_a_10_nm_film_percent": 23, "width_of_hyperbolic_range_eV": 0.0, "absorption_of_a_small_sphere_in_water_um2_per_um3": {"400 to 700 nm": 11, "700 to 1350 nm": 5.0}, "mean_interband_ε2_from_800_to_2500_nm": 38}, "structure": {"cell": {"a": 5.141, "c": 8.042}, "sites": [["Ta", "4f", "1/3", "2/3", 0.073], ["Pt", "2a", 0, 0, 0], ["Ga", "6h", 0.8266, 0.6532, 0.25]], "relaxed_in": "r²SCAN", "starting_structure": "a calculated one from the Alexandria database"}, "ground_state": {"method": "r²SCAN", "program": "dft", "energy_above_hull_meV_per_atom": 55, "magnetic_order": "none"}, "notes_on_the_results": {"notes": ["The free electrons' plasma energy is 3.19 eV (2.9 across c and 3.7 along c). The plasmon is given for light polarised along c, where the crystal conducts best. That polarisation's ε₁ first rises through zero at 0.34 eV, but with an ε₂ of 118 that is too damped to count as a plasmon. The lowest zero that is sharp, or has little loss, is the plasmon at 18.35 eV.", "Up to 8 eV, the mean ε₂ of the transitions between bands has local peaks of 62 at 0.5 eV and 15 at 5.2 eV. For light polarised along c, the ε₂ of the transitions between bands is already over 1 at 0.3 eV, the lowest energy that is looked at, so no onset is given. A clear window, in which it stays under 1 just above the plasmon, is looked for only where the plasmon lies under 5 eV.", "At 633 nm, depending on the polarisation, it reflects 49% across c and 42% along c, a contrast of 7 points.", "The absorption of a small sphere of it in water has no strong, clear peak between 0.5 and 5 eV, but rises to 31 μm² per μm³ by 5 eV. The sphere's plasmon needs ε₁ near −3.5 and a small ε₂.", "From 0.49 eV to 1.15 eV, ε₁ is negative for one polarisation and positive for another, and that is the widest of several such stretches. But to count as hyperbolic it has to be larger in size than ε₂ in both, and no such range is 0.05 eV wide. Within that stretch it comes nearest at 0.74 eV, where ε is 17 + 39i across c and −29 + 67i along c."]}, "run_times": {"this_property": ["r²SCAN single point with independent-particle optics (12 atoms, 486 k-points, 170 bands, k·p interpolation between the k-points): 1.7 min on 4 vCPUs (AMD EPYC)."]}}